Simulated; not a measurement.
{"step": "Si2H6* → SiH3SiH2* + H*", "covered_by": "Si*, 18 in the cell, or 15.6 a nm²", "face": "NiSi₂(111)", "about": "Part of a network of reactions for the thermal atomic layer deposition of NiSi2 on itself. The slab was cut from the crystal at rev-vdW-DF2's lattice (a = 5.437 Å), and is 10.9 Å thick, with its lowest 50% of atoms held and Si outermost. In rev-vdW-DF2 it had the lowest surface energy of 18 endings of 9 low-index faces that aren't polar, each in its smallest cell, at chemical potentials midway between those of the film's equilibria with its two neighbouring solids. In rev-vdW-DF2's tests of this slab with Cl, CO and an adatom, a finer k-mesh than the energies' moved an energy of adsorption by up to 0.02 eV (2.5%), a wider cell (where the site was the same) by 0.009 eV (1.1%), and more held layers by 0.01 eV (1.2%), where the percentages are of those energies' mean size.", "method": "Plane-wave PAW DFT in our DFT code. rev-vdW-DF2 made the structures and vibrations, from starts that learned potentials proposed, and r²SCAN+rVV10, optB88-vdW and RPBE are single points on those structures. optB88-vdW is close kin to rev-vdW-DF2, so their agreement shows little. RPBE has no dispersion, so it binds large fragments too weakly, to the slab and to each other. A star marks what is adsorbed. Energies are electronic, with no zero-point energy unless they say so. PET-MAD ran with D3 dispersion. The slab is Ni36Si72, with its lowest 54 atoms held, in a cell of 1.15 nm² by 32.5 Å, with a dipole correction. Its k-mesh is 2×2 shifted for structures and 3×3 shifted for energies, which are extrapolated from a Gaussian smearing of 0.2 eV. Each energy had a search for lower electronic states. rev-vdW-DF2's also tested for a magnet, and the other methods have spin only where it found one. In a bond or a structure the slab's atoms are marked (s) and the layer's (l), and z is from the slab's highest atom under the layer alone. Atoms count as bonded within 1.22 times the sum of their covalent radii plus 0.1 Å, and hollows of different stacking aren't told apart. Wavenumbers are with the slab held still, so by the reduced mass the stretch of a bond to one of its atoms is too low, by up to about half where that atom is much the lighter. The layer is held still too, so the stretch of a heavy atom's bond to one of its light atoms can be several times too low. The layer serves as the surface. Its atoms stay near their places in the lowest arrangement found in which all touch the slab, and none of the slab's moves by over about 1.8 Å. Each energy is taken against that layer alone. Whatever the equation names is added to the whole layer. Whether such a layer would form, or last at a process's temperature, isn't tested here. Each reactant and product is at its lowest found, in a cell of its own with the whole layer. But Si2H6* was sought by landing the free molecule, so a lower form may lie behind a barrier. A path may pass through such a form, and the values still count from the given one.", "the_layer_alone_in_rev-vdW-DF2": {"copies_by_their_bonds": {"Si to 1 Ni and 3 Si": 9, "Si to 1 Si": 9}, "contacts_of_bonding_length_between_copies": {"Si–Si": 27}}, "search": "The learned potential PET-MAD began 18 scans and 40 guesses with the bonds half made, and refined the lowest. DFT tried 3 of its lowest paths, and a lower one may exist. Moves between sites are taken to be faster than the step.", "known_errors": ["Against 15 barriers of small molecules on Ru, Rh, Ir and NiAl, derived from measurements (three are those of functionals that match molecular beams, one of them RPBE), the mean absolute error was 0.41 eV (46% of the mean size) in rev-vdW-DF2, 0.50 (55%) in r²SCAN+rVV10, 0.35 (39%) in optB88-vdW and 0.16 (18%) in RPBE. On average rev-vdW-DF2 put the 7 from the gas 0.56 eV (77%) too low, the 5 splittings on the surface 0.29 eV (31%) too low and the 3 recombinations 0.28 eV (22%) too high. In rev-vdW-DF2, 29 differences between them of over 0.2 eV (0.87 on average) were 58% off, and 86% had the right sign. So rev-vdW-DF2 missed our pass mark (0.2 eV and 25%, with differences under 50% off and 85% right in sign). RPBE met it. Trends between faces are barely tested. No measured case had a halogen, a precursor or a large ligand, or was on Mo or a silicide.", "That check is of clean faces. Among spectators only two values were checked, water's binding among O on Ru and CO's barrier to burning among O on Rh (with 0.44 of a layer, against the measured 0.5), and the mean absolute error was 0.18 eV (20% of the mean size) in rev-vdW-DF2, 0.33 (37%) in r²SCAN+rVV10, 0.18 (21%) in optB88-vdW and 0.27 (30%) in RPBE. These are too few for a pass.", "A lower arrangement may exist. A fragment that is no step's reactant has seldom had such a start.", "Of 161 random states and tops on covered faces, a search twice as long from another seed found one lower by over 0.1 eV for 29 (18%), by 1.12 eV at most, and only a higher one for 25. It found one for 1 of the 2 that had none.", "In 14 random cases with no spin in the narrower cells, VASP's r²SCAN+rVV10 gave the saddles' heights over their two ends within 0.008 eV of this program's on average (1.0% of their mean size), and 0.04 eV at worst."], "outcome": "The top is a saddle that was converged on DFT's forces, with a negative curvature along its mode. DFT relaxations from its two sides gave the structures before and after it. Those could stop at 0.05 eV/Å, so either may be a shelf and no true minimum.", "top_above_the_reactants_eV": {"covered": {"rev-vdW-DF2": 0.71, "r²SCAN+rVV10": 0.74, "optB88-vdW": 0.79, "RPBE": 0.83, "range": "0.12 eV, 16% of their mean size (0.08 eV without RPBE)"}, "clean": {"rev-vdW-DF2": 0.55, "r²SCAN+rVV10": 0.57, "optB88-vdW": 0.6, "RPBE": 0.67}}, "top_above_the_free_molecule_eV": {"covered": {"rev-vdW-DF2": 0.39, "r²SCAN+rVV10": 0.43, "optB88-vdW": 0.4, "RPBE": 1.1, "range": "0.71 eV, 122% of their mean size (0.04 eV without RPBE)", "signs": "agree"}, "clean": {"rev-vdW-DF2": 0.19, "r²SCAN+rVV10": 0.22, "optB88-vdW": 0.16, "RPBE": 0.87}}, "top_above_the_products_eV": {"covered": {"rev-vdW-DF2": 1.68, "r²SCAN+rVV10": 1.85, "optB88-vdW": 1.95, "RPBE": 1.81, "range": "0.27 eV, 15% of their mean size (0.27 eV without RPBE)"}, "clean": {"rev-vdW-DF2": 1.31, "r²SCAN+rVV10": 1.55, "optB88-vdW": 1.33, "RPBE": 1.36}}, "reaction_energy_eV": {"covered": {"rev-vdW-DF2": -0.97, "r²SCAN+rVV10": -1.1, "optB88-vdW": -1.16, "RPBE": -0.98, "range": "0.19 eV, 18% of their mean size (0.19 eV without RPBE)", "signs": "agree"}, "clean": {"rev-vdW-DF2": -0.76, "r²SCAN+rVV10": -0.98, "optB88-vdW": -0.74, "RPBE": -0.68}}, "rise_of_the_top_from_the_clean_face_eV": {"rev-vdW-DF2": 0.2, "r²SCAN+rVV10": 0.21, "optB88-vdW": 0.24, "RPBE": 0.23, "range": "0.04 eV, 18% of their mean size (0.04 eV without RPBE)", "signs": "agree"}, "rates": {"about": "By transition-state theory, at kT/h over the highest in free energy of the top and the two sides, with no tunnelling, diffusion or count of equivalent paths. Where two fragments meet, a constant is per site, and is to be multiplied by both coverages. The adsorbate's atoms vibrate harmonically on a rigid slab, with imaginary modes and those under 50 cm⁻¹ raised to that, which understates the entropy of what is loosely bound. They leave out the layer's own vibrations and the entropy of its arrangements.", "°C": [200, 300, 400], "forward": {"rev-vdW-DF2_zero_point_change_to_the_top_eV": -0.11, "rev-vdW-DF2_prefactor_over_the_top_at_300_°C_per_s": "8.1e+11", "log10_rate_constant_per_s": {"rev-vdW-DF2": [5.5, 6.6, 7.5], "r²SCAN+rVV10": [5.1, 6.3, 7.2], "optB88-vdW": [4.6, 5.9, 6.9], "RPBE": [4.2, 5.6, 6.6], "range": [1.3, 1.0, 0.9], "range_without_RPBE": [0.9, 0.7, 0.6]}}, "backward": {"rev-vdW-DF2_zero_point_change_to_the_top_eV": -0.1, "rev-vdW-DF2_prefactor_over_the_top_at_300_°C_per_s": "7.8e+12", "log10_rate_constant_per_s": {"rev-vdW-DF2": [-4.0, -1.0, 1.1], "r²SCAN+rVV10": [-5.7, -2.4, -0.1], "optB88-vdW": [-6.8, -3.3, -0.9], "RPBE": [-5.3, -2.1, 0.2], "range": [2.8, 2.3, 2.0], "range_without_RPBE": [2.8, 2.3, 2.0]}}, "from_the_gas": {"about": "Of an ideal gas that is trapped at every collision, and then either leaves or takes this step, on 15 sites a nm².", "collisions_per_site_and_s_at_10_Pa": [10000.0, 9300.0, 8600.0], "log10_chance_per_collision": {"rev-vdW-DF2": [-6.6, -5.9, -5.3], "r²SCAN+rVV10": [-6.9, -6.1, -5.5], "optB88-vdW": [-6.7, -5.9, -5.3], "RPBE": [-14.1, -12.0, -10.5], "range": [7.5, 6.1, 5.2], "range_without_RPBE": [0.3, 0.2, 0.2]}}}, "in_rev-vdW-DF2": {"apart": {"Si2H6*": "no bond to the slab", "H*": "H to 1 Si", "SiH3SiH2*": "Si to 1 Si"}, "along_the_path": {"before": {"eV_against_the_top_on_the_structures_mesh": -0.7, "parting_Si5–H7_Å": 1.5, "bonded": "no bond to the slab"}, "top": {"eV_against_the_top_on_the_structures_mesh": 0.0, "parting_Si5–H7_Å": 1.75, "bonded": "Si to 1 Si; H to 1 Si"}, "after": {"eV_against_the_top_on_the_structures_mesh": -1.09, "parting_Si5–H7_Å": 3.89, "bonded": "Si to 1 Si; H to 1 Si"}}, "at_the_top": {"bonds_to_the_slab_Å": {"Si5–Si(l)": [2.7], "H7–Si(l)": [1.81]}, "own_bonds_Å": {"Si1–H2": 1.5, "Si1–H3": 1.5, "Si1–H4": 1.5, "Si1–Si5": 2.37, "Si5–H6": 1.5, "Si5–H7": 1.75, "Si5–H8": 1.5}, "bader_charge_e": -0.23, "bader_charges_e": {"Si1": 1.9, "H2": -0.65, "H3": -0.65, "H4": -0.64, "Si5": 1.51, "H6": -0.63, "H7": -0.44, "H8": -0.62}, "work_function_eV": {"the_layer_alone": 4.77, "with_it": 4.66}, "wavenumbers_cm-1": "507i 34 63 71 112 164 205 255 390 401 473 581 595 809 828 844 898 905 1078 2072 2102 2105 2120 2127", "structure_Å": "Si1 0.00 0.00 5.69; H2 0.59 1.26 5.13; H3 0.74 -1.16 5.11; H4 0.18 0.00 7.18; Si5 -2.28 -0.17 5.04; H6 -2.68 -1.54 5.48; H7 -3.60 -0.08 3.89; H8 -2.96 0.86 5.89; Si(l) -1.18 -0.10 2.57; Si(l) -4.79 -0.10 2.53"}}, "notes": ["Si2H6* is taken as it lands from the gas, with no full bond from its Si to the slab. A form with one may be much lower, and may be the one in which it lands on another face.", "The two faces' tops are bound in unlike ways, so their difference includes a change of path.", "In RPBE the reactant lies above the free molecule at this structure, so barriers and rates from that state mean little there."], "notes_on_the_results": {"doubts": ["SiH3SiH2* moves an atom of the slab or the layer by 1.4 Å, so it doesn't simply lie on the face as that was cut."]}, "run_times": ["a search for a fragment's layers with the learned potential PET-MAD (129 atoms): 3,088 s on 16 vCPUs (AMD EPYC).", "anneals by molecular dynamics, and relaxations with a learned potential, and not DFT (126 atoms): 99 s on one shared H100.", "relaxations with a learned potential, and not DFT (126 atoms): 1 s on one shared H100.", "rev-vdW-DF2 relaxation of a slab in our DFT code (126 atoms): 89 s on 16 vCPUs (AMD EPYC).", "rev-vdW-DF2 single point on a slab in our DFT code, with a search for lower electronic states, 4 runs (126 to 134 atoms): 61 to 571 s each on 16 vCPUs (AMD EPYC, Intel Xeon).", "a search for a fragment's poses with the learned potential PET-MAD (134 atoms): 679 s on 16 vCPUs (Intel Xeon).", "a search for a step's saddles with the learned potential PET-MAD (134 atoms): 1,012 s on 16 vCPUs (AMD EPYC).", "rev-vdW-DF2 search for a saddle and its ends in our DFT code, with the learned potential PET-MAD choosing the steps (134 atoms): 1,235 s on 16 vCPUs (AMD EPYC).", "r²SCAN+rVV10 single point on a slab in our DFT code, with a search for lower electronic states, 2 runs (126 to 134 atoms): 257 to 288 s each on 16 vCPUs (AMD EPYC).", "optB88-vdW single point on a slab in our DFT code, with a search for lower electronic states, 2 runs (126 to 134 atoms): 83 to 178 s each on 16 vCPUs (Intel Xeon).", "RPBE single point on a slab in our DFT code, with a search for lower electronic states, 2 runs (126 to 134 atoms): 45 to 58 s each on 16 vCPUs (AMD EPYC).", "rev-vdW-DF2 force constants of an adsorbate by finite differences in our DFT code, 2 runs (134 atoms): 393 to 714 s each on 16 vCPUs (AMD EPYC, Intel Xeon)."]}